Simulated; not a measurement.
{"formula": "C17H13NOS2", "space_group": "P-1", "property": "spin–orbit splittings at the band edges", "method": {"name": "r²SCAN with spin–orbit coupling", "program": "dft", "known_error": "In our tests on 11 semiconductors with no atom heavier than tellurium, r²SCAN's split-off energies were typically 5% under the measured ones (in Carrier and Wei, arXiv:cond-mat/0403409), while its gaps are usually too narrow, and its spin splittings have had only one test against measurement (Sakano et al., arXiv:1205.3005)."}, "notes": ["The bands, and so the gap, were made self-consistent with spin–orbit coupling, with no atom moved.", "The crystal has an inversion, which with time reversal keeps every level twofold, so no band's spins are split.", "Coordinates of k are in the reciprocal axes of the conventional cell."], "caution": "The crystal's structure or ground state is in some doubt; see the notes after the results.", "structure": {"cell": {"a": 6.054, "b": 10.504, "c": 11.524, "alpha": 83.89, "beta": 77.44, "gamma": 74.29}, "sites": [["C", "2i", -0.0061, 0.3665, 0.1467], ["C", "2i", 0.0664, 0.7426, 0.0137], ["C", "2i", 0.0698, 0.2447, 0.4107], ["C", "2i", 0.0952, 0.5792, 0.7315], ["C", "2i", 0.1411, 0.696, 0.8995], ["C", "2i", 0.1451, 0.2725, 0.9177], ["C", "2i", 0.2049, 0.3826, 0.0772], ["C", "2i", 0.2091, 0.4366, 0.3766], ["C", "2i", 0.2348, 0.217, 0.4927], ["C", "2i", 0.2589, 0.1075, 0.567], ["C", "2i", 0.2802, 0.3355, 0.9633], ["C", "2i", 0.2895, 0.913, 0.2478], ["C", "2i", 0.3449, 0.0068, 0.1596], ["C", "2i", 0.3524, 0.971, 0.7439], ["C", "2i", 0.4023, 0.0688, 0.6562], ["C", "2i", 0.4136, 0.8755, 0.3391], ["C", "2i", 0.4763, 0.9352, 0.8353], ["H", "2i", 0.123, 0.4718, 0.7364], ["H", "2i", 0.1728, 0.7907, 0.0495], ["H", "2i", 0.1496, 0.0426, 0.5602], ["H", "2i", 0.1469, 0.8694, 0.2464], ["H", "2i", 0.2037, 0.2363, 0.8288], ["H", "2i", 0.2593, 0.6039, 0.6904], ["H", "2i", 0.2149, 0.9247, 0.739], ["H", "2i", 0.306, 0.7071, 0.8452], ["H", "2i", 0.2478, 0.0369, 0.0882], ["H", "2i", 0.308, 0.4342, 0.1116], ["H", "2i", 0.3601, 0.8059, 0.4086], ["H", "2i", 0.4431, 0.3498, 0.9089], ["H", "2i", 0.4358, 0.8613, 0.9036], ["O", "2i", 0.0522, 0.8246, 0.6042], ["N", "2i", 0.0662, 0.3683, 0.3501], ["S", "2i", 0.242, 0.5829, 0.3205], ["S", "2i", 0.3661, 0.3477, 0.482]], "relaxed_in": "r²SCAN+rVV10", "starting_structure": "a measured one from the Crystallography Open Database"}, "values": {"r²SCAN_gap_without_the_coupling_eV": 1.91, "r²SCAN_gap_with_the_coupling_eV": 1.91, "valence_top_at": "zone-boundary point k = (0, 0.5, 0.5)", "conduction_bottom_at": "Γ", "valence_spin_splitting_meV": 0, "valence_spin_splitting_coefficient_α_eV_Å": 0, "conduction_spin_splitting_meV": 0, "conduction_spin_splitting_coefficient_α_eV_Å": 0}, "ground_state": {"method": "r²SCAN+rVV10", "program": "dft", "energy_above_hull_meV_per_atom": 191, "magnetic_order": "none"}, "notes_on_the_results": {"notes": ["Without the coupling, neither edge is a threefold level that lies clear of the other bands, so no split-off energy is given.", "The remaining notes are on the crystal's structure and ground state.", "Its volume ends 7% smaller than in the measured structure from which it began. The calculation leaves out thermal and zero-point expansion.", "In our tests on crystals of molecules, so narrow a gap in r²SCAN+rVV10 was typically 25 to 40% narrower than HSE06's, which may itself be too narrow."]}, "run_times": {"this_property": ["r²SCAN single point, 2 runs (68 atoms): 9 s (16 k-points) and 60 s (72 k-points) on 16 vCPUs (Intel Xeon).", "r²SCAN single point with band energies, 3 runs (68 atoms, 16 k-points): from 20 s (bands at 15 k-points) to 46 s (bands at 67 k-points) on 16 vCPUs, summing to 95 s.", "r²SCAN+SOC single point with band energies (68 atoms, 16 k-points, with a search for the band edges over many further k-points): 51 s on 16 vCPUs (Intel Xeon).", "Together these used 57 vCPU-minutes."]}}